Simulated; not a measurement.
{"property": "migration barrier of a dopant or an impurity", "host": "HfO2", "host_structure": "polar orthorhombic", "guest": "V", "defect": "interstitial V", "charge": 5, "unpaired_electrons": 0, "choice_of_charge": "A rough first look in r²SCAN tried the charges +5, +4, +3 and +2. This one was taken as the lowest of those over part of the gap. It needn't be the stable one at a given Fermi level.", "definition": "The highest point of the lowest path that was found on which the guest can travel without end in at least one direction, counted from the defect's lowest form (a form is a relaxed local minimum), at a fixed charge and spin. As for diffusion in equilibrium, the path needn't pass through that form, though a guest that starts there has to get out of it first. The guest may take a host atom's site while that atom stays beside it (within 3.3 Å for the lowest form, unless the path has a lower one, and about 4.7 Å on the way, or 0.3 Å more in the larger cell). It leaves out the energy to form the defect, and any trapping at others.", "method": "Plane-wave PAW DFT in our DFT code, on the host's r²SCAN lattice, with the supercell fixed and all atoms free. Forms were relaxed from many starts and joined by climbing-image elastic bands, in r²SCAN at 420 eV, in 96 sites with one mean-value k-point. The search then went on from its low forms and hops in 288 sites with the Γ point. In all it took 117 relaxations and 81 bands in r²SCAN. r²SCAN's barrier is from single points on the deciding structures, at 520 eV with one mean-value k-point. HSE06's adds to each of those the change from r²SCAN to HSE06 in the 96-site cell, where both relaxed the forms and the bands. HSE06 had no search of its own. The barrier has no spin polarisation. Single points at 420 eV, with the searches' k-points, then tested the lowest form and the highest saddle against r²SCAN's triplet and, if that lay under 2.5 eV above, against a start with opposite spins. Warnings about magnetism can come from those. A charged cell has a uniform background, and no correction, which would nearly cancel in a barrier. There is no zero-point, thermal, spin–orbit or added dispersion term.", "known_errors": "Against measured barriers of interstitials, r²SCAN missed 13 in covalent semiconductors, mostly silicon, by 0.11 eV on average (at worst 0.75 too low); 5 of H, Li and He in TiO₂, SnO₂ and In₂O₃ by 0.42 eV on average (at worst 1.15 too low); and 10 loosely measured ones, most in nitrides, by 0.43 eV on average (at worst 1.15 too low). HSE06 did about as well. None was of a halogen or in HfO₂, ZrO₂ or Al₂O₃, and a measured barrier can include trapping or be along a harder direction. The search can miss a lower form or path. A second one, with other random starts and twice the effort, moved 3 of 97 barriers by over 0.1 eV. VASP, on the same structures, came within 0.02 eV of 18 r²SCAN barriers of closed-shell defects in hosts with a gap, on average, and 0.11 at worst.", "migration_barrier_eV": {"r2SCAN": 2.07, "HSE06": 2.18}, "r2SCAN_barrier_is_for_travel": "along [0 0 1]", "directions": {"about": "These are r²SCAN's as relaxed, and those by extent count from form A. Directions and planes are in the conventional cell, and stand for their equivalents, which together may span more dimensions than one path does. All but the lowest had a lighter search, and so are upper bounds.", "r2SCAN_barriers_by_extent_of_travel_eV": {"along [0 0 1]": 2.07, "within the (0 1 0) plane": 2.58, "in all three dimensions": 2.81}}, "path": {"about": "Structures and energies here are r²SCAN's as relaxed, before the final single points, and energies count from form A. A letter stands for all of a form's copies by symmetry, and a hop may be taken either way. Up to five of the lowest forms are listed, with those on the path. Other atoms than those named may lie well off their sites.", "forms": {"A": {"r2SCAN_energy_eV": 0.0, "is": "V between the sites. Nearest to the guest are 6 O at 1.80 to 1.90 Å."}, "B": {"r2SCAN_energy_eV": 0.94, "is": "V between the sites, with a displaced Hf atom 2.8 Å from it. Nearest to the guest are 5 O at 1.67 to 1.97 Å."}, "C": {"r2SCAN_energy_eV": 1.13, "is": "V between the sites. Nearest to the guest are 5 O at 1.73 to 1.97 Å."}, "D": {"r2SCAN_energy_eV": 1.67, "is": "V 0.6 Å from a site of Hf, with a displaced Hf atom 2.8 Å from it. Nearest to the guest are 4 O at 1.70 to 1.81 Å."}, "E": {"r2SCAN_energy_eV": 1.79, "is": "V 0.9 Å from a site of Hf, with a displaced Hf atom 2.7 Å from it. Nearest to the guest are 5 O at 1.67 to 1.94 Å."}}, "hops": [{"hop": 1, "between": ["A", "A"], "largest_moves": "V by 2.8 Å", "r2SCAN_energies_along_it_eV": [0.0, 0.46, 1.63, 1.94, 2.07, 1.82, 1.75, 0.95, 0.41, 0.0], "is_the_highest": true}], "a_sequence_of_hops_that_repeats": [1], "at_the_highest_saddle": "Nearest to the guest are 4 O at 1.68 to 1.73 Å."}, "r2SCAN_as_relaxed_by_sites_in_the_supercell_eV": {"96": 2.29, "288": 2.07, "96, for the larger cell's form and saddle": 2.29}, "structures": {"about": "The cells are the host's r²SCAN ones. The atoms are those within 4.5 Å of the guest, in Å from it, as r²SCAN relaxed them. The saddle needn't lie beside the lowest form.", "space_group": "Pca2_1 (29)", "conventional_cell_ang": [[5.246, 0.0, 0.0], [0.0, 5.03, 0.0], [0.0, 0.0, 5.059]], "supercell_ang": [[10.493, 0.0, 10.118], [10.493, 0.0, -10.118], [0.0, 15.091, -10.118]], "lowest_form": ["V 0.00 0.00 0.00", "O -1.07 -1.10 0.94", "O -0.33 -1.15 -1.40", "O 1.34 0.87 -0.93", "O -0.02 1.30 1.33", "O 1.34 -1.03 0.81", "O -1.20 1.23 -0.82", "Hf -2.69 -0.14 -0.14", "Hf 0.57 2.76 -0.26", "Hf 0.58 -2.81 -0.15", "Hf 0.86 0.04 2.76", "O 2.18 -1.50 -1.48", "Hf 0.91 -0.22 -2.89", "Hf 3.20 -0.17 -0.17", "O 2.57 0.85 1.71", "O -2.80 0.89 1.62", "O -0.04 1.50 -3.41", "O -0.53 -1.25 3.53", "O -1.21 -3.49 -0.92", "O -0.10 -3.47 1.63", "O -3.22 -1.58 -1.48", "Hf -1.87 2.55 2.33", "Hf -1.89 -2.57 2.38", "O -0.75 3.78 1.04", "O -3.58 -1.50 1.11", "O 1.87 3.51 1.07", "O -0.60 3.83 -1.51", "Hf -1.79 -2.58 -2.75", "O -0.72 -1.17 -3.96", "Hf -1.82 2.51 -2.82", "O -1.01 1.33 3.86", "O -4.04 0.92 -1.04", "O 2.12 -1.44 3.48", "O 2.08 3.49 -1.48", "O 3.95 1.52 -0.93", "O 2.60 0.81 -3.47", "O -2.67 0.79 -3.43"], "highest_saddle": ["V 0.00 0.00 0.00", "O -1.48 0.40 0.68", "O 1.22 1.02 0.58", "O -0.16 0.75 -1.55", "O 0.18 -1.65 -0.48", "O 0.50 -1.41 1.96", "Hf -1.33 -1.07 -2.01", "Hf 2.35 -0.77 1.27", "Hf -0.75 2.39 1.22", "O -2.32 -1.92 -0.42", "O -0.19 1.15 2.89", "Hf 1.75 2.09 -1.57", "O 2.38 0.29 -2.20", "O 0.43 3.32 -0.26", "Hf -0.73 -3.12 1.05", "O 0.46 -1.69 -2.92", "O -2.80 0.24 -2.28", "O 2.97 -2.08 -0.24", "O -2.11 -2.03 2.18", "Hf -3.45 -0.75 1.03", "Hf -1.07 -0.62 3.50", "O -2.27 2.94 -0.21", "O 3.73 0.34 0.28", "Hf 1.61 -3.09 -1.60", "O 2.54 0.30 2.98", "O -2.85 0.31 2.84", "O 1.05 -3.95 0.26", "O 0.53 3.51 2.31", "O 3.02 2.97 -0.27", "O -4.14 0.98 0.28", "O 0.51 3.16 -2.81", "Hf 1.59 2.05 3.58", "O -2.15 3.09 2.37", "Hf -3.68 1.99 -1.53", "O -2.30 -2.36 -3.04"]}, "warnings_in_any_run_including_those_set_aside": {"cutoff_below_recommended": "The cutoff of 420 eV is below the recommended 500 eV.", "changed_orbitals": "An atom's p, d or f electrons moved to other orbitals or atoms between two SCF runs.", "changed_spin": "The magnetic moment of an atom or the cell changed by 0.2 Bohr magnetons between two SCF runs.", "neb_end_point": "The last end point is at least 0.052 eV higher than another geometry on the same side of the energy maximum, so the barrier from this end point is underestimated.", "neb_electronic_states": "The barrier may be based on energies from two different electronic states.", "lost_moment": "An atom or the cell lost its initial magnetic moment."}, "run_times": ["a first look at one charge, with several r²SCAN relaxations side by side, in our DFT code (97 atoms): 1,169 s on 16 vCPUs (AMD EPYC).", "a stretch of the search, which is many r²SCAN relaxations and elastic bands, in our DFT code, 5 runs (97 to 289 atoms): 2,334 to 7,080 s each on 16 vCPUs (AMD EPYC).", "r²SCAN single point, in our DFT code, 2 runs (97 atoms): 38 to 45 s each on 16 vCPUs (AMD EPYC).", "r²SCAN single point, at the higher cutoff and on the finer mesh, in our DFT code, 2 runs (289 atoms): 215 to 237 s each on 16 vCPUs (AMD EPYC).", "relaxations in r²SCAN and then in HSE06, in our DFT code (97 atoms): 205 s on 16 vCPUs (AMD EPYC).", "elastic bands in r²SCAN and then in HSE06, with their ends' relaxations, in our DFT code (97 atoms): 1,323 s on 16 vCPUs (AMD EPYC).", "HSE06 single point, in our DFT code (97 atoms): 143 s on 16 vCPUs (AMD EPYC).", "r²SCAN single points that test a closed shell against spin-polarised states, in our DFT code (289 atoms): 750 s on 16 vCPUs (AMD EPYC).", "r²SCAN and HSE06 single points that test a closed shell against spin-polarised states, in our DFT code, 2 runs (97 atoms): 675 to 724 s each on 16 vCPUs (AMD EPYC)."]}